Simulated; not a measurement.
{"formula": "Fe2RhSi", "space_group": "P4mm", "property": "magnetocrystalline anisotropy and orbital moments", "method": {"name": "r²SCAN with spin–orbit coupling, in the projected form, by second variation, summed by tetrahedra", "program": "dft", "known_error": "On 20 ferromagnetic metals in our tests, given their measured structures and orders, it had the measured easy direction for 16 and the anisotropy constant within a factor of two for 10, but another order can reverse its sign. r²SCAN has no unique form for spins that can tilt. On 60 random magnets with small cells, in the DFT code but with smearing, older PAW data and coarser k-meshes, the spin–orbit part in its multicollinear form, which we trust less, differed from the projected form's by a median of 21%, and had the other sign for 6. In the projected form, second variation came within 10% of self-consistent runs for 56 of the 58 of those that had both."}, "notes": ["The anisotropy field is 2K/M, the magnetic hardness is √(K/μ₀M²), and the bound on the energy product is for a coercivity as large as that field.", "The anisotropy is for 0 K, and includes the dipolar energy. We haven't tested the orbital moments against measurements.", "An element's sites are numbered as they come in the structure.", "The remaining notes are on the crystal's structure and ground state.", "r²SCAN puts the magnetic metals Cr, Fe and Co too low in energy beside many of their compounds, so one that has been made can seem unstable, most of all where that element is among its competing phases.", "r²SCAN can give a metal moments that are too large, or that the real one lacks, and can choose the wrong order."], "structure": {"cell": {"a": 2.895, "c": 5.718}, "sites": [["Fe", "1a", 0, 0, 0], ["Fe", "1b", 0.5, 0.5, 0.2296], ["Rh", "1a", 0, 0, 0.5218], ["Si", "1b", 0.5, 0.5, 0.7706]], "relaxed_in": "r²SCAN", "starting_structure": "a calculated one from the Alexandria database"}, "values": {"anisotropy_constant_MJ_per_m3": 0.27, "anisotropy_energy_meV_per_magnetic_atom": 0.041, "easy_axis": "c", "direction_is_clear_of_the_k_point_error": true, "anisotropy_field_T": 0.55, "magnetic_hardness_parameter": 0.47, "bound_on_the_energy_product_kJ_per_m3": 304, "spin_magnetisation_T": 1.24, "orbital_moments_μB": {"spins along c": {"Fe1": 0.034, "Fe2": 0.053, "Rh": 0.011}, "spins along a": {"Fe1": 0.029, "Fe2": 0.051, "Rh": 0.013}}}, "ground_state": {"method": "r²SCAN", "program": "dft", "energy_above_hull_meV_per_atom": 92, "magnetic_order": "ferromagnetic"}, "notes_on_the_results": {"notes": ["Spin–orbit coupling is added to the collinear state by second variation. In r²SCAN the spin moments within atomic spheres are Fe1 1.96, Fe2 3.09, Rh 0.30, Si −0.06 μB. The magnetic atoms are taken to be those of Fe1 and Fe2.", "The easy axis is c. Spins at right angles to it, along a, cost 0.041 meV per magnetic atom more, so K = 0.274 MJ/m³, to within about 0.066 from the k-points and how they are summed.", "In meV per magnetic atom, the energy along a less that along c is made of +0.090 from spin–orbit coupling in second variation with smearing, +0.002 from removing the smearing and −0.051 from the dipolar fields between the atoms (without a sample's shape). Half the change in each element's spin–orbit energy is Fe +0.062, Rh +0.027, Si +0.002. That splits what two elements cause together equally between them, and would add up to the first part if second order were exact.", "Orbital moments are means over a site's atoms, projected on orthogonalised (Löwdin) atomic orbitals, in second variation, and positive where parallel to the atom's spin.", "The dipolar part is summed over the spin density of the run without spin–orbit coupling. It leaves out each atom's field on itself, taking an atom to be all the points that lie nearest to it. With touching spheres as the atoms, it would be −0.050 meV per magnetic atom, in place of −0.051.", "In its projected form, r²SCAN sees the spin density only along the direction that is being tested, so a tilt of the spins away from that direction has no exchange field.", "The finest k-mesh has 31,941 points. The directions' energies are summed on it by tetrahedra, which have no smearing but converge more slowly with the k-mesh. The density, the spin and orbital moments and the elements' shares have a Gaussian smearing of 0.1 eV. The PAW data and the cutoff, of 561 eV, are the defaults of the DFT code.", "The remaining notes are on the crystal's structure and ground state.", "The crystal lies 92 meV per atom above another structure of this formula, one from our own calculations in space group P4/nmm."]}, "run_times": {"this_property": ["r²SCAN single point (4 atoms, 1,183 k-points, spin-polarised): 31 s on 4 vCPUs (Intel Xeon).", "NumPy and SciPy, dipolar sum over the spin density: 2 s on 4 vCPUs (Intel Xeon).", "r²SCAN single point with force-theorem magnetic anisotropy, continued from the converged state, 2 runs (4 atoms, 1,183 k-points, spin-polarised): 4.7 min (9,464-point k-mesh for the non-self-consistent bands) and 9.8 min (31,941-point k-mesh for the non-self-consistent bands) on 4 vCPUs (Intel Xeon).", "Together these used 60 vCPU-minutes."]}}